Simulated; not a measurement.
{"formula": "CsNpGeI6", "space_group": "C2", "property": "effective masses", "method": {"name": "r²SCAN+rVV10 without spin–orbit coupling or phonons, as the bare bands' conductivity masses, averaged over each edge's carriers at 300 K", "program": "The DFT code and BoltzTraP2 26.3.1"}, "notes": ["A carrier's mass is the harmonic mean over directions.", "The distance to the next band is the least at one k-point, among the states within 0.1 eV of the edge.", "A density-of-states mass is that of one band with both spins which would hold as many carriers.", "The moments are held in their order, which a real crystal may have lost at 300 K. Another order, even of nearly the same energy, can halve or double a heavy mass.", "Values are capped at 50 mₑ. A heavier mass is only rough, and the interpolation's noise can make it far too light.", "In reality an actinide's 5f bands are much changed by spin–orbit coupling and by correlation, which are left out, so the figures for any edge that is made of them are only a rough guide.", "Coordinates of k are in the reciprocal axes of the conventional cell.", "The remaining notes are on the crystal's structure and ground state.", "A partly filled 5f shell has several states in r²SCAN, and a calculation can end in one that is up to 0.1 eV per atom above the lowest, with another gap and another ranking of the magnetic orders.", "The ground state's moments on neptunium are the spins alone, without the orbital moments that spin–orbit coupling brings. The real moments on neptunium, and their order, may be quite different, or they may vanish.", "r²SCAN puts the filled 5f levels of neptunium too high and the empty ones too low, so the real gap may be much wider than r²SCAN's, as it was by 1.5 to 2 eV in our tests of three dioxides.", "r²SCAN+rVV10 can choose the wrong magnetic order, or give one to a crystal that really has none."], "caution": "Some of these results are doubtful; see the notes after them.", "values": {"electron_mass_mₑ": "over 50", "electron_masses_by_direction_mₑ": {"along a": 32, "along b": "over 50", "along c": "over 50"}, "electron_density_of_states_mass_mₑ": 12, "effective_density_of_conduction_states_at_300_K_per_cm3": 1e+21, "conduction_bottom_at": "near k = (0.6, 0, −0.29)", "distance_to_the_next_conduction_band_of_its_spin_eV": 0.02, "distance_to_the_conduction_bottom_of_the_other_spin_eV": 0.52, "hole_mass_mₑ": "over 50", "hole_masses_by_direction_mₑ": {"at 8° from the normal to the bc plane": 33, "along b": "over 50", "at 8° from c": "over 50"}, "hole_density_of_states_mass_mₑ": 11, "effective_density_of_valence_states_at_300_K_per_cm3": 9.7e+20, "valence_top_at": "near k = (0.6, 0, −0.29)", "distance_to_the_next_valence_band_of_its_spin_eV": 0.04, "distance_to_the_valence_top_of_the_other_spin_eV": 0.8}, "structure": {"cell": {"a": 8.05, "b": 13.655, "c": 7.951, "beta": 89.58}, "sites": [["Cs", "2a", 0, 0, 0], ["Np", "2b", 0, 0.331, 0.5], ["Ge", "2b", 0, 0.6659, 0.5], ["I", "4c", 0.1219, 0.5037, 0.2755], ["I", "4c", 0.1838, 0.8081, 0.2795], ["I", "4c", 0.2047, 0.1872, 0.2743]], "relaxed_in": "r²SCAN+rVV10", "starting_structure": "a calculated one from the Alexandria database"}, "ground_state": {"method": "r²SCAN+rVV10", "program": "dft", "energy_above_hull_meV_per_atom": 53, "magnetic_order": "ferromagnetic", "kind_of_order_is_decided_in_this_method": false}, "notes_on_the_results": {"notes": ["Electrons, whose edge lies at a point near k = (0.6, 0, −0.29): 32.4 mₑ along a, 100 along b and 110 along c, with a harmonic mean of 61. Their density-of-states mass, that of one band with both spins which would hold as many carriers as all their valleys do, is 12.0 mₑ. At the edge's own wavevector, the next band of its spin lies 0.06 eV higher. Among the states within 0.1 eV of the edge, that vertical distance falls to about 0.02 eV. The other spin's edge lies about 0.52 eV higher.", "Holes, whose edge lies at a point near k = (0.6, 0, −0.29): 33.4 mₑ at 8° from the normal to the bc plane, 90 along b and 120 at 8° from c, with a harmonic mean of 60. Their density-of-states mass, that of one band with both spins which would hold as many carriers as all their valleys do, is 11.4 mₑ. At the edge's own wavevector, the next band of its spin lies 0.13 eV lower. Among the states within 0.1 eV of the edge, that vertical distance falls to about 0.04 eV. The other spin's edge lies about 0.80 eV lower.", "The gap of these bands, 1.87 eV, is well under HSE06's, 3.20, so their edges may be other states than the real ones, or have other shapes.", "The remaining notes are on the crystal's structure and ground state.", "The magnetic order is undecided, since the orders that were compared may have ended in different structures or states."], "on_the_method": {"known_error": "We have no test on magnets or on bands as narrow as its electrons' and holes', whose masses depend strongly on the functional, and whose real carriers often hop as small polarons."}}, "run_times": {"this_property": ["r²SCAN+rVV10 single point with band energies, 5 runs (9 atoms, 96 k-points, spin-polarised): from 6.5 min to 23 min (both of those: bands at 320 k-points) on 16 vCPUs, summing to 70 min.", "BoltzTraP2, band interpolation and Boltzmann transport (9 atoms, 7 bands, 72 irreducible k-points): 4 s on 4 vCPUs (AMD EPYC).", "Together these used 19 vCPU-hours."]}}